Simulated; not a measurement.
{"formula": "MgMn2Pd5", "space_group": "I4/mmm", "property": "magnetic ground state among collinear orders", "method": {"name": "r²SCAN", "program": "dft", "known_error": "On metals of V to Ni other than oxides and halides in our tests, it told rightly whether a magnet has a net moment or is an antiferromagnet in 82 of 96, made strong magnets' net moments 14% too large on average, and gave moments to 13 of 22 that have no magnetic order. Its competing phases and elements may have used any of our builds. Put on one zero, their energies agreed within 0.13 meV per atom in nine of ten, but about one magnetic run in fifty ended in another state."}, "notes": ["The moments are spins alone, and a site's is that within a sphere whose radius is about 0.4 of its atom's shortest bond.", "Plain r²SCAN's moments in the antiferromagnetic metals that we tested were about right where the measured ones are large, but 1 to 2 μB too high where those are about 2 μB or less. Plain r²SCAN also gives moments, small or large, to many metals that have no magnetic order."], "caution": "Some of these results are doubtful; see the notes after them.", "structure": {"cell": {"a": 4.069, "c": 14.515}, "sites": [["Mg", "2a", 0, 0, 0], ["Mn", "4e", 0, 0, 0.2494], ["Pd", "2b", 0, 0, 0.5], ["Pd", "8g", 0, 0.5, 0.1312]], "relaxed_in": "r²SCAN", "starting_structure": "a calculated one from the Alexandria database"}, "values": {"magnetic_order": "antiferromagnetic", "kind_of_order_is_decided_in_this_method": true, "net_moment_μB_per_formula_unit": 0.0, "site_moments_μB": {"Mn": [4.09, -4.09]}, "list_of_orders": [{"order": "the ground state's order (spins opposed in all of the Mn–Mn pairs at 2.94 Å, none at 4.16 Å and all at 7.02 Å)", "energy_meV_per_magnetic_atom": -120}, {"order": "spins opposed in all of the Mn–Mn pairs at 2.94 Å, none at 4.16 Å and none at 7.02 Å", "energy_meV_per_magnetic_atom": -82}, {"order": "spins opposed in half of the Mn–Mn pairs at 2.94 Å, half at 4.16 Å and none at 7.02 Å", "energy_meV_per_magnetic_atom": -65}, {"order": "spins opposed in half of the Mn–Mn pairs at 2.94 Å, half at 4.16 Å and all at 7.02 Å", "energy_meV_per_magnetic_atom": -53}, {"order": "parallel spins", "energy_meV_per_magnetic_atom": 0}]}, "ground_state": {"method": "r²SCAN", "program": "dft", "energy_above_hull_meV_per_atom": 7}, "notes_on_the_results": {"notes": ["By their coarse meshes of k-points, the list's energies can be several meV off.", "Spins are opposed in all of the Mn–Mn pairs at 2.88 Å and in none at 4.07 Å. The spins form alternating (101) layers, 2.0 Å apart.", "This is the lowest state found from eight collinear starts. The list's distances and energies, per Mn, are from rougher runs with fewer k-points, on the structure relaxed from parallel spins. With the two compared states relaxed and with the full k-points, this state lies 135 meV per Mn below parallel spins. The list leaves out further states, from −46 up."]}}